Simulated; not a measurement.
{"formula": "GaSb0.244As0.756", "space_group": "F-43m", "property": "random alloy", "of": {"alloy": "GaSb1-xAsx", "x": 0.756}, "method": {"name": "r²SCAN+rVV10 on a special quasirandom cell of 90 atoms, at 0 K and without the entropy of mixing; the gap is HSE06's without spin–orbit coupling, self-consistent on one k-point, plus what a dense mesh adds in the end members, and with degenerate band edges averaged", "program": "The DFT code, and icet 4.0 for the arrangement", "known_error": "In our tests on 14 alloys of tetrahedral semiconductors, the gap (with spin–orbit coupling, where that was calculated) was on average 0.2 eV narrower than the measured one (mostly at low temperature); outside the nitrides the bowing was on average 0.1 eV off, and usually too small; and six alloys' interaction parameters lay on average 0.03 eV from those fitted to phase diagrams, usually above."}, "notes": ["The distances are means over each shared site's 4 nearest atoms.", "Our list of phases has no other structure of this formula, so none was compared."], "structure": {"cell": {"a": 5.759}, "sites": [["Ga", "4a", 0, 0, 0], [{"Sb": 0.244, "As": 0.756}, "4c", 0.25, 0.25, 0.25]], "relaxed_in": "r²SCAN+rVV10", "starting_structure": "one between the relaxed GaSb and GaAs, both begun in the structure of GaSb, which is a calculated one from the Materials Project"}, "values": {"band_gap_eV": 1.1, "band_gap_with_spin_orbit_eV": 0.96, "gap_type": "direct", "valence_top_at": "Γ", "conduction_bottom_at": "Γ", "gaps_to_the_conduction_edge_at_other_points_eV": {"L": 1.45}, "bowing_at_this_x_eV": 1.12, "end_members_gaps_in_this_structure_eV": {"GaSb": 0.87, "GaAs": 1.45}, "mixing_energy_meV_per_atom": 19.4, "interaction_parameter_eV_per_shared_site": 0.21, "formation_energy_eV_per_atom": -0.364, "density_g_per_cm3": 5.43, "volume_Å3_per_atom": 23.87, "volume_above_vegards_law_percent": 0.0, "mean_nearest_neighbour_distances_Å": {"Ga–Sb": 2.6, "Ga–As": 2.46}}, "ground_state": {"method": "r²SCAN+rVV10", "program": "dft", "energy_above_hull_meV_per_atom": 19}, "notes_on_the_results": {"notes": ["The gap with spin–orbit coupling is HSE06's, less the 0.14 eV that the coupling takes from r²SCAN+rVV10's gap in this cell.", "The structure is the supercell's average, in GaSb's symmetry, and the atoms lie up to 0.24 Å from its sites. A learned potential took the relaxation's first steps, and DFT finished it.", "The formation energy is relative to α-Ga, grey As and rhombohedral Sb."]}, "run_times": {"this_property": ["r²SCAN+rVV10 single point, 7 runs (2 atoms): from 2 s (6×6×6 k-mesh) to 8 s (9×9×9 k-mesh) on 4 vCPUs, summing to 36 s.", "r²SCAN+rVV10 relaxation, 2 runs (2 atoms, 7×7×7 k-mesh, 4 steps): 6 to 8 s each on 4 vCPUs.", "r²SCAN+rVV10 relaxation (90 atoms, 2×2×2 k-mesh, 4 steps): 18 min on 16 vCPUs (Intel Xeon).", "r²SCAN+rVV10 single point with band energies, 6 runs (2 atoms): from 2 s (6×6×6 k-mesh, bands at 68 k-points) to 14 s (7×7×7 k-mesh, bands at 83 k-points) on 4 vCPUs, summing to 29 s.", "r²SCAN+rVV10 single point with band energies (90 atoms, 1 k-point, bands at 9 k-points): 8.8 min on 16 vCPUs (Intel Xeon).", "r²SCAN+rVV10+SOC single point with band energies, 4 runs (2 atoms): from 7 s (6×6×6 k-mesh, bands at 8 k-points) to 12 s (6×6×6 k-mesh, with a search for the band edges) on 4 vCPUs, summing to 36 s.", "r²SCAN+rVV10+SOC single point with band energies (90 atoms, 1 k-point, bands at 1 k-point): 25 min on 32 vCPUs (Intel Xeon).", "The learned potential PET-MAD, relaxations of the shaken end members, with the choice of their supercell (90 atoms): 40 s on 4 vCPUs (AMD EPYC).", "HSE06 single point with band energies, 4 runs (2 atoms, bands at 4 k-points): from 9 s to 22 s (both of those: 7×7×7 k-mesh) on 16 vCPUs (AMD EPYC), summing to 51 s.", "icet and the learned potential PET-MAD, search for a special quasirandom structure, and its relaxation to start DFT from (90 atoms): 40 s on 4 vCPUs (AMD EPYC).", "HSE06 single point with unfolded bands (90 atoms, 1 k-point, bands at 3 k-points): 42 min on 32 vCPUs (AMD EPYC).", "Together these used 43 vCPU-hours.", "Of these, the runs added for a random alloy's supercell used 43 vCPU-hours.", "Its runs, timed or not, include those on its pure end members."]}}